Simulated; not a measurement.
{"formula": "IrCuIn4", "space_group": "P4/mmm", "property": "relaxed structure and formation energy", "method": {"name": "r²SCAN", "program": "dft", "known_error": "On alloys and other crystals with few anions or none in our tests, it missed measured formation enthalpies by 0.05 eV per atom and volumes by 1.5% on average. Its competing phases and elements may have used any of our builds. Put on one zero, their energies agreed within 0.13 meV per atom in nine of ten, but about one magnetic run in fifty ended in another state."}, "notes": ["A learned potential took the relaxation's first steps, and DFT finished it. No distortion of lower symmetry was looked for, except any that an order of spins or orbitals brings, so the crystal may be unstable against one.", "The values with spin–orbit coupling rest on a further run, with no atom moved. All the others leave it out.", "The hull is built from a list of measured and predicted phases of these elements, in the same method. Most of those were relaxed by a learned potential and then loosely by DFT, which in a few left the potential's cell as it was.", "In our tests the cohesive energies of 22 transition metals missed by 0.4 eV per atom on average, and a compound carries its elements' errors in proportion.", "The states at the Fermi level are averaged over about 0.1 eV.", "The formation energy is relative to fcc Ir, fcc Cu and tetragonal In.", "Our list of phases has no other structure of this formula, so none was compared."], "values": {"formation_energy_eV_per_atom": -0.181, "energy_above_hull_meV_per_atom": 19, "cohesive_energy_eV_per_atom": 3.62, "band_gap_eV": 0.0, "states_at_fermi_level_per_eV_per_atom": 0.46, "unenhanced_sommerfeld_coefficient_mJ_per_K2_per_mol_of_atoms": 1.08, "density_g_per_cm3": 9.37, "volume_Å3_per_atom": 21.12, "magnetic_order": "none", "formation_energy_with_spin_orbit_eV_per_atom": -0.177, "band_gap_with_spin_orbit_eV": 0.0, "states_at_fermi_level_with_spin_orbit_per_eV_per_atom": 0.47, "dimensions_of_bonding": 3, "is_polar": false, "nearest_neighbours_Å": {"Cu–In": 2.74, "Ir–In": 2.74}, "neighbours": {"Ir": "8 In at 2.74 Å [cube]", "Cu": "8 In at 2.74 Å [cube]", "In": "2 Cu at 2.74 Å, 2 Ir at 2.74 Å and 6 In (1 at 3.15, 4 at 3.16 and 1 at 3.18 Å)"}, "lowest_mixture_of_other_formulas": [{"formula": "IrIn3", "space_group": "Pnma", "share_of_atoms": 0.667, "formation_energy_eV_per_atom": -0.269, "structure_is_from": "the Materials Project"}, {"formula": "CuIn", "space_group": "P6/mmm", "share_of_atoms": 0.333, "formation_energy_eV_per_atom": -0.061, "structure_is_from": "Alexandria"}], "energy_above_that_mixture_meV_per_atom": 19}, "structure": {"cell": {"a": 4.475, "c": 6.326}, "sites": [["Ir", "1a", 0, 0, 0], ["Cu", "1d", 0.5, 0.5, 0.5], ["In", "4i", 0, 0.5, 0.2511]], "relaxed_in": "r²SCAN", "before_relaxation": {"source": "a calculated one from the Open Quantum Materials Database", "space_group": "P4/mmm", "cell": {"a": 4.526, "c": 6.388}, "sites": [["Ir", "1a", 0, 0, 0], ["Cu", "1d", 0.5, 0.5, 0.5], ["In", "4i", 0, 0.5, 0.2501]]}}, "notes_on_the_results": {"notes": ["No lower state came from starting with parallel or opposed spins."]}, "run_times": {"relaxation_and_ground_state": ["The learned potential PET-MAD, first guess at the structure, which DFT may not use (6 atoms): 13 s on 4 vCPUs (AMD EPYC).", "r²SCAN single point, 10 runs: from 6 s (6 atoms, 72 k-points, spin-polarised) to 30 s (12 atoms, 128 k-points, spin-polarised, light settings) on 4 vCPUs (AMD EPYC), summing to 2.5 min.", "r²SCAN relaxation (6 atoms, 294 k-points, 4 steps): 16 s on 4 vCPUs (AMD EPYC).", "r²SCAN single point with band energies (6 atoms, 392 k-points, bands at 186 k-points): 14 s on 4 vCPUs (AMD EPYC).", "r²SCAN single point with density of states (6 atoms, 245 k-points, 1,960-point k-mesh for the density of states): 13 s on 4 vCPUs (AMD EPYC).", "r²SCAN+SOC single point with density of states (6 atoms, 245 k-points, 1,960-point k-mesh for the density of states): 19 s on 16 vCPUs (AMD EPYC).", "Together these used 19 vCPU-minutes."]}}